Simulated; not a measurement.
{"formula": "LaZrAs2", "space_group": "R-3m", "property": "plasma frequency and Fermi velocity", "method": {"name": "r²SCAN", "program": "The DFT code and BoltzTraP2 26.3.1", "known_error": "In our tests on 28 metals, its plasma frequencies missed the measured ones by 13% in the median and were mostly too high, most of all in the magnets Fe and FeSn, at 1.7 and 2.6 times the measured."}, "notes": ["BoltzTraP2 interpolated the bands from 213 irreducible k-points. The sums over the Fermi surface are at 300 K, without spin–orbit coupling. The plasma frequency is Drude's, unscreened. All electrons are taken to have one mean free path λ, which isn't calculated. Correlations that make electrons heavier are left out."], "structure": {"cell": {"a": 4.066, "c": 20.396}, "sites": [["La", "3a", 0, 0, 0], ["Zr", "3b", 0, 0, 0.5], ["As", "6c", 0, 0, 0.2401]], "relaxed_in": "r²SCAN", "starting_structure": "a calculated one from the Alexandria database"}, "values": {"plasma_frequency_eV": 4.23, "rms_fermi_velocity_1e5_m_per_s": 6.14, "resistivity_times_mean_free_path_1e-16_ohm_m2": 17.6, "lowest_plasma_frequency_eV": 4.08, "highest_plasma_frequency_eV": 4.3, "resistivity_times_mean_free_path_along_best_axis_1e-16_ohm_m2": 17.2, "resistivity_times_mean_free_path_along_worst_axis_1e-16_ohm_m2": 18.7}, "ground_state": {"method": "r²SCAN", "program": "dft", "energy_above_hull_meV_per_atom": 31, "magnetic_order": "none"}, "notes_on_the_results": {"notes": ["The plasma frequency is 4.30 eV in the ab plane and 4.08 along c, with a root mean square of 4.23. On their own k-mesh, these sums have 0.44 states per eV and atom at the Fermi level.", "The resistivity times λ is 17.2 × 10⁻¹⁶ Ω m² in the ab plane and 18.7 along c, with a harmonic mean of 17.6."]}, "run_times": {"this_property": ["r²SCAN single point with band energies, 3 runs (4 atoms, 500 k-points): from 5 s (bands at 98 k-points) to 9 s (bands at 320 k-points) on 4 vCPUs (AMD EPYC), summing to 21 s.", "BoltzTraP2, band interpolation and Boltzmann transport, 2 runs (4 atoms, 3 bands): 5 s (98 irreducible k-points) and 5 s (213 irreducible k-points) on 4 vCPUs (AMD EPYC).", "Together these used 2.1 vCPU-minutes."]}}